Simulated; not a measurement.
{"material": "amorphous SiO₂/largely crystalline HfO₂ with an oxide layer of 75% Sn and 25% C", "family": "dipole layers between amorphous silica and largely crystalline hafnia", "design": {"dopant": "C", "codopant": "Sn", "share": 75}, "added_cations_1e14_per_cm2": {"C": 1.81, "Sn": 5.44}, "method": "Learned potentials made this structure. NEP89 quenched the two films, and PET-MAD relaxed them, and then, with every mass set to 25 u, melted the middle of the stack at 5000 K, held it at 3200 K for 4.5 ps, cooled it to 1400 K in 9 ps and then to 100 K, and relaxed it. r²SCAN at 500 eV (PAW, Γ point, dipole correction) then relaxed it for up to 12 steps, towards 0.12 eV/Å. Atoms tagged 0 stayed where the potentials put them, and those tagged 2 moved as one body. The undoped stacks' and crystalline oxides' values were calculated beforehand in the DFT code, with the same PAW files. A threshold shift is the vacuum step of a blank, which is the same stack with a layer of HfO₂, less this stack's. In trials with C alone, no chain of bonds joined the silica to the hafnia in 12 of 16 cells. The shift of such a cell is that of two separate faces with the oxide between them, and not of a bonded gate stack. About half of the carbon was free CO₂.", "check_against_measurements": "This method missed its check: for six elements, differences between mean shifts were 0.32 V off, where 0.25 was allowed and predicting no change gives 0.44. That supports a large change's direction, and not its size. The other quantities are unchecked. No measured shift was compared for C. No measured shift was compared for Sn.", "limits": "There is no silicon channel, gate metal or fixed charge, and the layer was put at the interface by hand. The potentials have no explicit long-range electrostatics. PET-MAD's energies favour large dipoles more than r²SCAN's do, so it probably exaggerates differences between layers. The slab's free faces can set its gap. The melt's height is fixed by an assumed volume for each oxide, which the added thickness mostly repeats.", "note": "This is one small glass. Its step scatters from glass to glass by 0.6 to 1.2 V, depending on the layer, so only the mean of many is a prediction. A state's shares are as the DFT code divides it among the atoms, and another division would give other shares.", "zero_of_the_shifts": "The blank only adds HfO₂ to HfO₂, which should shift nothing, yet its vacuum step lies 0.26 ± 0.05 V from that of the stack with no layer, for an unknown cause. So the zero of these shifts is unsure by about that much, and those from the blank were mostly more negative than the measured ones. This layer's mean shift is negative from the blank and positive from the stack with no layer, so the calculation doesn't show which way it moves a threshold.", "threshold_shift_of_all_cells_V": {"mean": -0.036, "standard_error": 0.083, "cells": 109, "mean_from_the_stack_with_no_layer": 0.243}, "r2SCAN": {"vacuum_step_hafnia_less_silica_eV": -1.828, "slab_gap_eV": 2.178, "highest_filled_state_shares": {"O": 0.95, "Si": 0.04, "Hf": 0.0, "C": 0.0, "Sn": 0.0}, "lowest_empty_state_shares": {"O": 0.56, "Si": 0.0, "Hf": 0.04, "C": 0.01, "Sn": 0.39}, "threshold_shift_V": 1.08, "largest_force_left_eV_per_angstrom": 2.017, "dopants": {"C": {"effective_coordination_number": 2.91, "oxygen_bond_angstrom": 1.29, "share_of_its_oxygens_on_Si": 0.0, "share_of_its_oxygens_on_Hf": 0.5}, "Sn": {"effective_coordination_number": 4.88, "oxygen_bond_angstrom": 2.027, "share_of_its_oxygens_on_Si": 0.04, "share_of_its_oxygens_on_Hf": 0.83}}, "Si_O_Si_bridges": 47, "oxygens_on_one_Si": 2, "O_O_bonds": 0}, "structure_from_the_learned_potentials": {"cell_angstrom": [10.5, 10.5, 30.0], "elements": "O Si Si O Si Si O O O O O O O O Si Si O Si O O Si O Si O O O O O O O O O Si Si Si Si O Si O O O O O O O O O Si Si Si O O Si O Si Si Si O O Si O Si O O O O O O O O Si O O O O Hf O Hf Hf O O Hf O O Hf O O O O O O O O O Hf O O O O Hf Hf O Hf Hf Hf O O Hf O Hf O O Hf Hf Hf O Hf O Hf Hf O Hf O O O O O O O O O O O O Hf O O Hf O O Hf Hf O O C O O O O O O Sn O O O C O O O O O Sn Sn Sn O Sn Sn O", "tags": "001111010100100111101010100001111000001110011111100001000101111000001001212112212111211222221112121212211222212222211212111111122121111222211212111111111111111111111111", "positions_angstrom": [[3.792, 8.636, 7.87], [7.759, 6.128, 6.137], [10.24, 1.156, 9.616], [5.756, 9.363, 12.582], [0.136, 8.677, 9.188], [2.184, 9.486, 11.238], [2.529, 9.743, 5.941], [4.132, 5.253, 10.089], [0.84, 8.974, 7.744], [9.7, 7.347, 9.2], [9.82, 1.981, 8.273], [0.315, 0.647, 6.253], [1.278, 8.506, 10.329], [5.934, 2.507, 5.847], [5.158, 8.145, 8.612], [6.094, 0.465, 12.056], [9.994, 2.999, 15.684], [2.982, 1.235, 9.456], [4.883, 1.458, 12.535], [5.305, 6.587, 8.229], [1.163, 1.112, 13.197], [7.894, 6.068, 7.748], [4.921, 5.265, 11.524], [7.062, 10.428, 5.801], [6.619, 2.973, 9.94], [6.581, 5.103, 5.689], [7.075, 1.338, 7.999], [5.059, 8.904, 5.564], [7.426, 7.683, 5.728], [5.162, 8.305, 10.209], [3.233, 8.604, 12.106], [6.244, 0.472, 10.46], [7.549, 4.041, 10.753], [0.003, 4.905, 6.276], [1.467, 10.311, 7.026], [2.9, 5.617, 6.07], [6.392, 8.9, 7.869], [5.436, 4.038, 6.154], [4.532, 1.571, 16.834], [4.864, 6.712, 12.289], [9.084, 1.553, 10.669], [0.161, 3.307, 6.123], [8.515, 2.015, 5.95], [4.262, 4.05, 12.389], [1.265, 10.285, 12.287], [1.217, 1.496, 10.156], [3.492, 2.477, 10.457], [8.775, 1.867, 12.2], [6.074, 1.576, 9.243], [7.073, 1.446, 6.38], [10.377, 5.223, 7.875], [4.625, 1.343, 8.578], [3.629, 8.592, 6.234], [8.676, 4.852, 9.894], [6.535, 8.962, 6.23], [9.963, 1.967, 6.653], [4.356, 5.309, 8.494], [2.324, 2.23, 12.845], [9.2, 5.596, 5.555], [3.71, 2.539, 12.049], [3.203, 10.373, 10.347], [4.756, 8.246, 11.774], [9.853, 10.06, 9.449], [1.372, 5.433, 5.602], [4.016, 4.548, 5.483], [2.956, 5.472, 7.696], [5.168, 4.098, 7.77], [2.117, 0.875, 8.1], [10.136, 1.721, 13.061], [3.246, 7.139, 5.662], [9.157, 5.873, 8.728], [7.524, 0.905, 12.736], [4.28, 7.557, 24.517], [2.085, 0.485, 17.917], [0.783, 10.371, 24.472], [6.123, 7.376, 20.39], [4.404, 8.721, 20.891], [0.782, 3.751, 22.982], [4.283, 9.003, 22.995], [6.864, 0.054, 15.614], [6.034, 5.166, 22.5], [2.699, 7.558, 20.501], [7.259, 9.049, 20.801], [4.382, 6.251, 20.411], [4.281, 3.75, 22.984], [9.868, 2.963, 18.668], [0.081, 5.129, 17.232], [6.034, 10.416, 22.51], [0.781, 5.116, 24.457], [7.78, 10.37, 24.471], [7.784, 5.118, 24.457], [2.532, 5.165, 22.501], [7.705, 6.132, 20.576], [4.19, 0.84, 19.906], [2.644, 2.049, 20.504], [7.779, 2.313, 24.513], [8.326, 7.962, 13.729], [7.779, 7.557, 24.516], [6.927, 3.715, 15.902], [6.031, 6.413, 24.087], [4.107, 0.003, 17.895], [4.28, 2.311, 24.515], [0.782, 9.004, 22.997], [8.747, 3.664, 17.021], [6.231, 0.272, 20.432], [2.533, 2.636, 22.7], [9.532, 7.89, 22.705], [7.782, 9.004, 22.996], [9.531, 10.416, 22.515], [4.003, 4.688, 19.207], [6.031, 7.89, 22.704], [2.531, 10.417, 22.513], [9.531, 6.411, 24.087], [9.53, 1.169, 24.096], [2.531, 6.412, 24.087], [9.759, 8.435, 18.362], [0.616, 9.828, 19.055], [0.782, 2.313, 24.512], [9.534, 1.946, 20.439], [6.031, 1.165, 24.094], [2.653, 8.61, 18.755], [6.896, 8.618, 14.903], [8.331, 4.01, 20.671], [7.576, 1.598, 20.742], [9.661, 5.622, 19.779], [9.242, 0.18, 19.411], [6.093, 7.4, 18.477], [9.531, 2.638, 22.701], [4.286, 10.369, 24.469], [5.984, 7.018, 15.477], [4.283, 5.116, 24.457], [4.1, 3.493, 20.875], [0.759, 3.426, 20.897], [10.171, 0.195, 17.034], [2.928, 7.568, 17.059], [9.532, 5.165, 22.5], [6.03, 2.637, 22.701], [7.78, 3.752, 22.982], [2.532, 7.891, 22.705], [6.239, 10.324, 18.449], [8.318, 10.178, 17.632], [2.532, 1.167, 24.095], [7.904, 1.768, 17.424], [0.782, 7.557, 24.516], [9.243, 6.971, 13.731], [5.78, 4.397, 18.418], [4.044, 9.072, 16.502], [9.781, 6.603, 12.72], [2.088, 5.946, 19.341], [1.134, 7.505, 16.387], [0.914, 0.951, 20.35], [6.321, 1.881, 16.204], [8.196, 3.386, 12.106], [6.503, 5.145, 11.287], [3.968, 5.881, 17.281], [8.589, 5.239, 20.365], [1.405, 0.644, 14.71], [8.134, 5.666, 17.234], [9.463, 6.413, 14.919], [2.446, 3.299, 18.933], [2.06, 3.152, 16.325], [1.034, 4.524, 15.231], [0.727, 4.468, 19.099], [6.107, 5.896, 17.12], [1.028, 8.71, 20.786], [9.688, 7.069, 16.879], [1.01, 1.511, 16.411], [8.185, 8.502, 16.406]]}, "structure_after_r2SCAN": {"cell_angstrom": [10.5, 10.5, 30.0], "elements": "O Si Si O Si Si O O O O O O O O Si Si O Si O O Si O Si O O O O O O O O O Si Si Si Si O Si O O O O O O O O O Si Si Si O O Si O Si Si Si O O Si O Si O O O O O O O O Si O O O O Hf O Hf Hf O O Hf O O Hf O O O O O O O O O Hf O O O O Hf Hf O Hf Hf Hf O O Hf O Hf O O Hf Hf Hf O Hf O Hf Hf O Hf O O O O O O O O O O O O Hf O O Hf O O Hf Hf O O C O O O O O O Sn O O O C O O O O O Sn Sn Sn O Sn Sn O", "tags": "001111010100100111101010100001111000001110011111100001000101111000001001212112212111211222221112121212211222212222211212111111122121111222211212111111111111111111111111", "positions_angstrom": [[3.792, 8.636, 7.87], [7.759, 6.128, 6.137], [9.944, 0.972, 9.579], [5.455, 9.473, 12.543], [-0.041, 8.731, 9.107], [1.874, 9.801, 11.138], [2.529, 9.743, 5.941], [4.05, 5.274, 10.068], [0.84, 8.974, 7.744], [9.665, 7.322, 9.212], [9.82, 1.981, 8.273], [0.315, 0.647, 6.253], [0.963, 8.704, 10.366], [5.934, 2.507, 5.847], [5.158, 8.145, 8.612], [5.863, 0.549, 11.97], [9.068, 3.596, 15.553], [3.146, 1.207, 9.295], [4.667, 1.558, 12.411], [5.305, 6.587, 8.229], [0.958, 1.311, 13.145], [7.894, 6.068, 7.748], [4.786, 5.336, 11.507], [7.062, 10.428, 5.801], [6.481, 3.052, 9.916], [6.581, 5.103, 5.689], [7.075, 1.338, 7.999], [5.059, 8.904, 5.564], [7.426, 7.683, 5.728], [5.108, 8.348, 10.204], [2.94, 8.721, 11.893], [6.139, 0.507, 10.413], [7.412, 4.133, 10.724], [0.003, 4.905, 6.276], [1.467, 10.311, 7.026], [2.9, 5.617, 6.07], [6.392, 8.9, 7.869], [5.436, 4.038, 6.154], [3.559, 2.028, 16.137], [4.601, 6.788, 12.246], [8.734, 1.491, 10.56], [0.161, 3.307, 6.123], [8.515, 2.015, 5.95], [4.106, 4.088, 12.306], [1.281, 10.351, 12.586], [0.823, 0.894, 10.381], [3.187, 2.512, 10.301], [8.533, 1.871, 12.087], [6.09, 1.624, 9.214], [7.073, 1.446, 6.38], [10.377, 5.223, 7.875], [4.625, 1.343, 8.578], [3.629, 8.592, 6.234], [8.603, 4.887, 9.92], [6.535, 8.962, 6.23], [9.963, 1.967, 6.653], [4.356, 5.309, 8.494], [2.121, 2.374, 12.722], [9.2, 5.596, 5.555], [3.477, 2.632, 11.891], [3.183, 10.462, 10.342], [4.439, 8.298, 11.671], [9.422, 9.969, 9.162], [1.372, 5.433, 5.602], [4.016, 4.548, 5.483], [2.956, 5.472, 7.696], [5.168, 4.098, 7.77], [2.117, 0.875, 8.1], [9.9, 1.81, 12.943], [3.246, 7.139, 5.662], [9.157, 5.873, 8.728], [7.293, 0.905, 12.719], [3.209, 8.481, 24.236], [1.096, 1.419, 17.677], [-0.289, 11.295, 24.192], [5.06, 8.164, 20.226], [3.301, 9.536, 20.601], [-0.289, 4.675, 22.702], [3.211, 9.927, 22.714], [6.103, 0.418, 15.32], [4.963, 6.09, 22.22], [1.62, 8.366, 20.271], [6.162, 9.877, 20.521], [3.299, 7.076, 20.028], [3.21, 4.674, 22.704], [8.732, 3.654, 18.501], [-1.079, 5.68, 17.106], [4.962, 11.34, 22.23], [-0.29, 6.04, 24.176], [6.708, 11.294, 24.191], [6.713, 6.042, 24.177], [1.461, 6.089, 22.221], [6.662, 6.981, 20.336], [3.107, 1.652, 19.566], [1.614, 2.83, 20.261], [6.708, 3.237, 24.232], [7.738, 7.918, 13.42], [6.708, 8.481, 24.235], [6.087, 4.071, 15.411], [4.959, 7.337, 23.806], [3.094, 0.694, 17.518], [3.208, 3.235, 24.235], [-0.289, 9.928, 22.717], [7.601, 4.207, 16.796], [5.116, 1.054, 20.081], [1.461, 3.56, 22.419], [8.461, 8.814, 22.425], [6.71, 9.928, 22.715], [8.459, 11.34, 22.235], [2.917, 5.466, 18.902], [4.959, 8.814, 22.424], [1.46, 11.341, 22.232], [8.46, 7.335, 23.807], [8.459, 2.093, 23.816], [1.46, 7.336, 23.806], [9.018, 9.108, 18.032], [-0.322, 10.674, 18.816], [-0.29, 3.237, 24.231], [8.433, 2.628, 20.237], [4.96, 2.089, 23.813], [1.497, 9.382, 18.49], [6.313, 9.048, 14.449], [7.261, 4.85, 20.413], [6.478, 2.377, 20.351], [8.593, 6.44, 19.5], [8.239, 0.849, 19.101], [5.23, 8.232, 18.293], [8.459, 3.562, 22.421], [3.214, 11.293, 24.188], [5.19, 7.738, 15.239], [3.211, 6.04, 24.177], [3.022, 4.326, 20.572], [-0.283, 4.208, 20.673], [9.226, 0.969, 16.674], [1.703, 8.198, 16.861], [8.461, 6.089, 22.219], [4.958, 3.561, 22.42], [6.709, 4.676, 22.702], [1.461, 8.815, 22.424], [5.1, 11.044, 18.129], [7.471, 10.831, 17.265], [1.46, 2.091, 23.814], [6.844, 2.304, 17.12], [-0.29, 8.481, 24.236], [8.601, 6.981, 13.652], [4.656, 5.116, 18.028], [2.882, 9.6, 16.31], [9.527, 6.526, 12.934], [0.98, 6.775, 18.932], [0.102, 7.49, 15.788], [-0.123, 1.765, 20.106], [5.412, 2.27, 15.665], [7.99, 3.398, 12.072], [6.381, 5.237, 11.303], [2.988, 6.767, 17.04], [7.52, 6.073, 20.122], [0.998, 1.157, 14.759], [7.031, 6.259, 17.097], [8.467, 6.392, 14.904], [1.35, 4.084, 18.613], [1.086, 4.166, 15.53], [-0.281, 5.443, 15.251], [-0.367, 5.196, 18.95], [5.075, 6.77, 16.963], [-0.016, 9.563, 20.54], [8.638, 7.572, 16.892], [0.168, 2.277, 16.032], [7.559, 9.034, 16.021]]}, "run_times": ["melt and quench of 2 cells with the learned potential PET-MAD, 64 runs (168 atoms): 2,251 to 5,944 s each on 4 vCPUs (AMD EPYC, Intel Xeon).", "r²SCAN relaxation, 119 runs (168 atoms): 182 to 920 s each on 16 vCPUs (AMD EPYC, Intel Xeon).", "HSE06 single point, 4 runs (168 atoms): 528 to 928 s each on 16 vCPUs (AMD EPYC, Intel Xeon)."]}